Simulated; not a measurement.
{"formula": "Hf2Zr3Co2", "space_group": "C2/m", "property": "magnetic ground state among collinear orders", "method": {"name": "r²SCAN", "program": "dft", "known_error": "On metals of V to Ni other than oxides and halides in our tests, it told rightly whether a magnet has a net moment or is an antiferromagnet in 82 of 96, made strong magnets' net moments 14% too large on average, and gave moments to 13 of 22 that have no magnetic order. Its competing phases and elements may have used any of our builds. Put on one zero, their energies agreed within 0.13 meV per atom in nine of ten, but about one magnetic run in fifty ended in another state."}, "notes": ["The moments are spins alone, and a site's is that within a sphere whose radius is about 0.4 of its atom's shortest bond.", "The values with spin–orbit coupling rest on a further run, with no atom moved and the spins started along c. All the others leave it out.", "r²SCAN puts the magnetic metals Cr, Fe and Co too low in energy beside many of their compounds, so one that has been made can seem unstable, most of all where that element is among its competing phases.", "Plain r²SCAN's moments in the antiferromagnetic metals that we tested were about right where the measured ones are large, but 1 to 2 μB too high where those are about 2 μB or less. Plain r²SCAN also gives moments, small or large, to many metals that have no magnetic order."], "caution": "Some of these results are doubtful; see the notes after them.", "values": {"magnetic_order": "antiferromagnetic", "kind_of_order_is_decided_in_this_method": false, "net_moment_μB_per_formula_unit": 0.0, "site_moments_μB": {"Hf": [0.04, -0.04], "Co": [0.91, -0.91]}, "with_spin_orbit": {"sizes_of_spin_moments_μB": {"Co": 0.91}}, "without_it_on_the_same_k_points": {"sizes_of_spin_moments_μB": {"Co": 0.91}}, "list_of_orders": [{"order": "the ground state's order (spins opposed in none of the Co–Co pairs at 3.22 Å, all at 4.14 Å, none at 4.34 Å and all at 5.13 Å)", "energy_meV_per_magnetic_atom": -1.0}, {"order": "parallel spins", "energy_meV_per_magnetic_atom": 0}, {"order": "spins opposed in none of the Co–Co pairs at 3.22 Å, all at 4.14 Å, all at 4.34 Å and none at 5.13 Å", "energy_meV_per_magnetic_atom": 1.8}, {"order": "spins opposed in none of the Co–Co pairs at 3.22 Å, none at 4.14 Å, all at 4.34 Å and all at 5.13 Å", "energy_meV_per_magnetic_atom": 12.6}, {"order": "spins opposed in all of the Co–Co pairs at 3.22 Å, all at 4.14 Å, half at 4.34 Å and half at 5.13 Å", "energy_meV_per_magnetic_atom": 26}]}, "structure": {"cell": {"a": 11.048, "b": 3.222, "c": 8.283, "beta": 114.09}, "sites": [["Hf", "4i", 0.3371, 0, 0.1801], ["Zr", "2a", 0, 0, 0], ["Zr", "4i", 0.1115, 0, 0.4378], ["Co", "4i", 0.3303, 0, 0.7679]], "relaxed_in": "r²SCAN", "starting_structure": "a calculated one from the Alexandria database"}, "ground_state": {"method": "r²SCAN", "program": "dft", "energy_above_hull_meV_per_atom": 89}, "notes_on_the_results": {"notes": ["By their coarse meshes of k-points, the list's energies can be several meV off.", "The magnetic order is undecided, since the lowest states are too close to rank with confidence. One of them has a net moment of 1.8 μB per formula unit, and the values are for another. Spins are parallel out to 3.22 Å, and opposed in all of the Co–Co pairs at 4.13 Å and in none at 4.36 Å. The spins form (001) layers 3.5 to 4.1 Å apart, two up and two down.", "This is the lowest state found from 15 collinear starts. The list's distances and energies, per Co, are from rougher runs with fewer k-points, on the structure relaxed from parallel spins. With the two compared states relaxed and with the full k-points, this state lies 1.7 meV per Co below parallel spins. The list leaves out further states, from +17.1 up."]}}